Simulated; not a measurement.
{"formula": "YSi2", "space_group": "I4_1/amd", "property": "electric field gradients and quadrupole couplings", "method": {"name": "r²SCAN", "program": "dft", "known_error": "In our tests on 74 crystals, 83 quadrupole couplings of various elements lay typically 10% from the measured ones, and within 25% four times in five, though small ones can be far off."}, "notes": ["The gradients are for atoms at rest. Vzz is the tensor's principal value of largest size."], "caution": "Some of these results are doubtful; see the notes after them.", "values": {"sites": {"Y": {"Vzz_1e21_V_per_m2": 2.55, "asymmetry": 0.0}, "Si": {"Vzz_1e21_V_per_m2": -2.28, "asymmetry": 0.29, "Vzz_axis": "at right angles to c"}}}, "structure": {"origin_choice": 2, "cell": {"a": 3.99, "c": 14.439}, "sites": [["Y", "4a", 0, 0.75, 0.125], ["Si", "8e", 0, 0.25, 0.2925]], "relaxed_in": "r²SCAN", "starting_structure": "a calculated one from the Materials Project"}, "ground_state": {"method": "r²SCAN", "program": "dft", "energy_above_hull_meV_per_atom": 78, "magnetic_order": "none"}, "notes_on_the_results": {"notes": ["By Löwdin's projections, Si's p orbital along the axis of Vzz holds 1.14 electrons, and the two across it 0.91 each on average. These counts move charge from anions to cations, so they compare only between sites with like neighbours, and to about 0.03 electron. They can explain a change of tens of percent in a gradient, but no smaller one.", "At Y, a coarser mesh of k-points may change the gradient by up to a quarter, or by 0.04 × 10²¹ V/m² where it is small.", "The remaining notes are on the crystal's structure and ground state.", "Learned potentials relaxed some other structures of this formula and put them higher, and DFT didn't calculate them, so one may still be lower."]}, "run_times": {"this_property": ["r²SCAN single point with electric field gradients (6 atoms, 3,456 k-points): 4 s on 16 vCPUs (AMD EPYC).", "r²SCAN single point with electric field gradients (6 atoms, 1,728 k-points): 15 s on 4 vCPUs (Intel Xeon).", "r²SCAN single point (6 atoms, 800 k-points): 7 s on 4 vCPUs (AMD EPYC).", "Together these used 2.5 vCPU-minutes."]}}